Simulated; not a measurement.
{"molecule": "SiF(OH)3", "what": "The cross section and rate for the ionisation of fluorotrihydroxysilane by electrons, with its polarisability, in the gas", "formula": "H3FO3Si", "ligands": {"OH": "hydroxo"}, "about": "Each species is calculated as one molecule in vacuum, in its lowest form found. Molecules are chosen to fill series, and some have never been made.", "series": ["The ions of MF(OH)3, in the gas", "The ions of Si(OH)3X, in the gas", "The ions of SiFX3, in the gas", "The ions of SiF₄₋ₙ(OH)ₙ, in the gas", "The ions of SiF(OH)ₙ, in the gas"], "method": {"structure": "The lowest form found of the neutral, a singlet, from starts that the learned potential OrbMol-v2 proposed. It was relaxed in ωB97X-D3(BJ), in PySCF.", "cross_section": "The binary-encounter-Bethe (BEB) model of Kim and Rudd (Phys. Rev. A 50, 3954), a formula with no fitted constant, on the binding and kinetic energies of Hartree–Fock orbitals from PySCF 2.15.1. Those are in def2-TZVP. The level with the largest share (98%) of the orbital that ωB97X-D3(BJ)'s ion lacks is moved to ωB97M-V's vertical ionisation energy, as is any that lies above that, and the others keep Hartree–Fock's energies, which are often too deep. The rates depend strongly on those levels, so they're rougher than the peak. It's the total over all the ions that a collision gives, but leaves out excitation followed by autoionisation. Orbitals of like energies are listed together. Atoms beyond Ne have that basis uncontracted, and SBKJC core potentials, after Huo and Kim (Chem. Phys. Lett. 319, 576). Ionisation from those cores is left out.", "on_G₀W₀'s_levels": "The same sum, on ωB97X-D3(BJ)'s orbitals in that basis, with their binding energies from PySCF's G₀W₀ (density-fitted, by analytic continuation), and with no level moved. Each estimates a band of the photoelectron spectrum, without spin–orbit coupling, though beyond about 20 eV a real band often breaks up into satellites. Levels that DFT puts deeper than 40 eV only keep DFT's energies, and are marked so. A level's make-up is Löwdin's, in the free atoms' orbitals.", "dipole_and_polarisability": "ωB97M-V without its VV10 term, in PySCF, with all electrons in x2c-TZVPPall and diffuse functions. The polarisability is the electronic part alone, from the dipole in small static fields."}, "checks_against_measurements": ["On 13 measured peak cross sections of main-group molecules (etchants, CO2 and halides of Si, Ga, Ge and Sn), BEB on Hartree–Fock's levels is off by a mean of 1.54 Å² (20.6%), and it misses the limits that were set beforehand (20% in values, 50% in their differences, and 85% of those with the right sign). Its mean signed error is -9.8%, and its largest is 3.71 Å². Its differences between related molecules are 38% off, and 10 of the 11 that are clearly not zero have the right sign. On those 13, BEB on G₀W₀'s levels is off by 22.7%, and misses the limits too. On 7 more (alcohols, oxides of nitrogen and C2H2), which are too few to judge, the two are off by 12.5% and 20.6%, or 16.1% and 19.5% with a rough value for SiMe4.", "The rates, and the cross sections away from the peak, aren't checked.", "On 240 measured photoelectron bands up to 20 eV, of 50 small closed-shell molecules with no metal (matched in order), G₀W₀ is off by a mean of 0.24 eV (1.6%) and at most 1.0 eV, which passes the limit of 3% that was set beforehand. On 58 measured first bands of closed shells, many with heavy atoms, G₀W₀ is off by a mean of 0.15 eV (1.3%) and at most 0.5 eV, which passes the limit of 3% that was set beforehand. Radicals' aren't checked.", "On 16 measured polarisabilities (of hydrides, halides, three metallocenes and OsO4), ωB97M-V is off by a mean of 0.31 Å³ (3.6%), which passes the limit of 6% that was set beforehand, as do its trends. It had no case like this one, so this counts as unchecked."], "vertical_ionisation_energy_eV": {"ωB97M-V": 12.27, "PBE0-D3(BJ)": 11.9, "r²SCAN-D4": 11.49, "B2GP-PLYP-D3(BJ)": 12.39, "CCSD(T)": 12.56}, "Hartree–Fock_orbitals_[binding_eV,kinetic_eV,electrons]": [[14.0, 63.4, 2, "moved to the ionisation energy"], [14.5, 62.3, 2], [15.0, 59.9, 2], [15.6, 61.2, 4], [16.2, 57.6, 2], [17.7, 79.1, 2], [18.1, 76.4, 2], [19.3, 69.6, 2], [20.0, 52.1, 4], [21.9, 50.7, 2], [36.7, 73.1, 4], [37.6, 68.2, 2], [43.2, 101.8, 2], [559.8, 794.4, 6], [715.2, 1013.4, 2]], "BEB_cross_section_Å²": {"15 eV": 0.165, "20 eV": 1.26, "30 eV": 3.86, "50 eV": 6.59, "70 eV": 7.68, "100 eV": 8.08, "200 eV": 7.15, "500 eV": 4.57, "1000 eV": 2.87}, "its_peak": {"eV": 102, "Å²": 8.08}, "BEB_rate_coefficient_for_Maxwellian_electrons_m³_per_s": {"kT = 2 eV": {"value": 3.3e-17, "with_the_methods'_highest_and_lowest_ionisation_energies": [3.1e-17, 4.5e-17]}, "kT = 3 eV": {"value": 4.7e-16, "with_the_methods'_highest_and_lowest_ionisation_energies": [4.5e-16, 5.5e-16]}, "kT = 5 eV": {"value": 4.8e-15, "with_the_methods'_highest_and_lowest_ionisation_energies": [4.7e-15, 5.2e-15]}, "kT = 10 eV": {"value": 3.6e-14, "with_the_methods'_highest_and_lowest_ionisation_energies": [3.6e-14, 3.8e-14]}}, "on_G₀W₀'s_levels": {"G₀W₀_levels_[binding_eV,kinetic_eV,electrons,make-up]": [[12.6, 65.4, 2, "96% O 2p"], [13.0, 64.8, 2, "91% O 2p"], [13.5, 61.5, 2, "92% O 2p"], [14.1, 63.4, 4, "84% O 2p"], [14.7, 59.8, 2, "79% O 2p"], [15.8, 79.6, 2, "82% F 2p"], [16.2, 73.6, 2, "74% F 2p"], [17.6, 73.6, 2, "69% F 2p"], [18.7, 51.8, 4, "70% O 2p"], [20.4, 48.1, 2, "60% O 2p"], [31.9, 73.8, 4, "74% O 2s"], [32.7, 68.6, 2, "68% O 2s"], [37.4, 101.3, 2, "85% F 2s"], [523.3, 793.8, 6, "100% O 1s", "DFT's"], [673.5, 1012.8, 2, "100% F 1s", "DFT's"]], "BEB_cross_section_Å²": {"15 eV": 0.345, "20 eV": 1.88, "30 eV": 4.79, "50 eV": 7.79, "70 eV": 8.9, "100 eV": 9.24, "200 eV": 8.06, "500 eV": 5.1, "1000 eV": 3.19}, "its_peak": {"eV": 98, "Å²": 9.24}, "BEB_rate_coefficient_for_Maxwellian_electrons_m³_per_s": {"kT = 2 eV": 5.2e-17, "kT = 3 eV": 7e-16, "kT = 5 eV": 6.7e-15, "kT = 10 eV": 4.6e-14}, "agreement": "Its first level, at 12.61 eV, is 3% above ωB97M-V's vertical ionisation energy. Its peak is 14% above that on Hartree–Fock's levels, and its rate at kT = 3 eV is 49% above theirs."}, "in_ωB97M-V": {"dipole_moment_D": 2.07, "mean_polarisability_Å³": 5.24}, "atoms_in_ωB97X-D3(BJ)_Å": "Si 0.000 0.000 0.000; F -1.269 -0.958 0.045; O 0.222 0.625 1.492; H -0.539 0.984 1.953; O -0.351 1.084 -1.158; H 0.369 1.612 -1.507; O 1.360 -0.796 -0.396; H 1.839 -1.236 0.308", "run_times": ["ωB97X-D3(BJ) relaxations of a neutral species, with its vibrations, and its single points in four functionals and with spin–orbit coupling, and its ions at that structure, its Hartree–Fock orbitals and its dipole in small fields, in PySCF (8 atoms): 338 s on 4 vCPUs (AMD EPYC).", "ωB97X-D3(BJ) single points of a neutral and its cation, with the neutral's Hartree–Fock orbitals and G0W0 levels, in PySCF (8 atoms): 40 s on 4 vCPUs (AMD EPYC)."]}